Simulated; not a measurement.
{"formula": "GdV0.5Cr0.5O3", "space_group": "Pnma", "property": "random alloy", "of": {"alloy": "GdV1-xCrxO3", "x": 0.5}, "method": {"name": "r²SCAN+U (U = 1 eV on Cr and 1 eV on V) on a special quasirandom cell of 80 atoms, at 0 K and without the entropy of mixing; the gap is HSE06's without spin–orbit coupling, from that cell's highest filled level to its lowest empty one", "program": "The DFT code, and icet 4.0 for the arrangement", "known_error": "In our tests on 44 magnetic insulators of 3d metals, HSE06 missed the measured gap, mostly an edge of absorption, by 0.7 eV on average, and was usually too wide."}, "notes": ["The gap is that of one small arrangement, whose outermost levels may lie on a few atoms, so it can differ in a larger cell.", "r²SCAN+U can choose the wrong magnetic order for an end member, or give one to a crystal that really has none.", "The distances are means over each shared site's 6 nearest atoms.", "The formation energy is relative to ferromagnetic hcp Gd, Cr's fitted energy, V's fitted energy and O₂'s fitted energy."], "values": {"band_gap_eV": 2.59, "mixing_energy_meV_per_atom": 2.6, "interaction_parameter_eV_per_shared_site": 0.052, "formation_energy_eV_per_atom": -3.199, "net_spin_moment_μB_per_atom": 0.9, "mean_sizes_of_spin_moments_in_atomic_spheres_μB": {"Gd": 6.84, "Cr": 2.42, "V": 1.5}, "density_g_per_cm3": 7.5, "volume_Å3_per_atom": 11.36, "volume_above_vegards_law_percent": 0.0, "mean_nearest_neighbour_distances_Å": {"V–O": 2.02, "Cr–O": 2.0}}, "structure": {"cell": {"a": 5.624, "b": 7.599, "c": 5.318}, "sites": [["Gd", "4c", 0.065, 0.25, 0.4824], [{"V": 0.5, "Cr": 0.5}, "4a", 0, 0, 0], ["O", "4c", 0.4667, 0.25, 0.6016], ["O", "8d", 0.1976, 0.5523, 0.6968]], "relaxed_in": "r²SCAN+U", "starting_structure": "one between the relaxed GdVO3 and GdCrO3, both begun in the structure of GdVO3, which is a calculated one from the Materials Project"}, "ground_state": {"method": "r²SCAN+U", "program": "dft", "energy_above_hull_meV_per_atom": 3}, "notes_on_the_results": {"notes": ["The cell's spins were started in the ferrimagnetic order that was found for GdVO3, with its ions' orbitals filled as in the end members. Another cell, which was started in GdCrO3's order, gave a mixing energy of 2.7 meV per atom, at x = 0.5. No other start was tried, so a lower state may exist, and a real alloy's spins may be disordered. The mixing energy is taken from each end member's own lowest state, which for GdCrO3 is antiferromagnetic.", "Of its spins, 8 of the 8 on Cr and 8 of the 8 on V ended against the net moment, and none had turned over.", "The structure is the supercell's average, in GdVO3's symmetry, and the atoms lie up to 0.06 Å from its sites. A learned potential took the relaxation's first steps, and DFT finished it."]}, "run_times": {"this_property": ["r²SCAN+U single point, 12 runs (20 atoms, spin-polarised): from 8 s (24 k-points, light settings) to 2.1 min (180 k-points) on 4 vCPUs, summing to 13 min.", "r²SCAN+U single point, 33 runs (spin-polarised, light settings): from 15 s to 1.8 min (both of those: 20 atoms, 90 k-points) on 16 vCPUs, summing to 22 min.", "r²SCAN+U search for the lowest filling of the orbitals, 2 runs (20 atoms, 18 k-points, spin-polarised, light settings): 48 s to 13 min each on 4 vCPUs (Intel Xeon).", "r²SCAN+U relaxation, 2 runs (20 atoms, spin-polarised): 80 s (36 k-points, 9 steps) and 5.1 min (180 k-points, 5 steps) on 4 vCPUs (Intel Xeon).", "r²SCAN+U relaxation (20 atoms, 90 k-points, spin-polarised, 4 steps): 23 s on 16 vCPUs (AMD EPYC).", "r²SCAN+U single point with band energies (20 atoms, 180 k-points, bands at 117 k-points, spin-polarised): 4 s on one H100 GPU.", "r²SCAN+U single point with band energies (20 atoms, 180 k-points, bands at 42 k-points, spin-polarised): 88 s on 4 vCPUs (Intel Xeon Platinum 8488C).", "The learned potential PET-OMat, first guess at the structure, which DFT may not use (20 atoms): 9 s on 4 vCPUs (AMD EPYC).", "r²SCAN+U single point, 22 runs (20 atoms, spin-polarised): from 13 s to 30 s (both of those: 36 k-points, light settings) on 4 vCPUs (AMD EPYC), summing to 8.7 min.", "r²SCAN+U single point, 22 runs (spin-polarised): from 8 s (20 atoms, 36 k-points, light settings) to 18 min (80 atoms, 48 k-points) on 16 vCPUs, summing to 36 min.", "r²SCAN+U relaxation, 6 runs (spin-polarised): from 19 s (20 atoms, 36 k-points, 5 steps) to 29 min (80 atoms, 3×3×3 k-mesh, 5 steps) on 16 vCPUs, summing to 79 min.", "r²SCAN+U single point with band energies, 5 runs (spin-polarised): from 46 s (20 atoms, 200 k-points, bands at 15 k-points) to 16 min (80 atoms, 48 k-points, bands at 36 k-points) on 16 vCPUs (AMD EPYC), summing to 35 min.", "The learned potential PET-OMat, relaxations of the shaken end members, with the choice of their supercell, 2 runs (80 atoms): 34 s each on 4 vCPUs (AMD EPYC).", "icet and the learned potential PET-OMat, search for a special quasirandom structure, and its relaxation to start DFT from, 2 runs (80 atoms): 42 to 44 s each on 4 vCPUs (AMD EPYC).", "r²SCAN+U relaxation, unconverged (80 atoms, 3×3×3 k-mesh, spin-polarised, 6 steps): 47 min on 16 vCPUs (AMD EPYC).", "HSE06 single point with band energies (80 atoms, 8 k-points, bands at 1 k-point, spin-polarised): 11 min on 32 vCPUs (AMD EPYC).", "Together these used 67 vCPU-hours and 4 s of an H100.", "Its runs, timed or not, include those on its pure end members."]}}